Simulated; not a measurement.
{"material": "A free film of polar orthorhombic (Pca2₁) ZrO2 with (001) faces, 4 layers of cations thick, at its crystal's own lattice, with 2 × (H2O taken up) on each face of the cell", "series": ["A free film of polar orthorhombic (Pca2₁) ZrO2 with (001) faces, 4 layers of cations thick, at its crystal's own lattice, with both faces ended alike. What changes is the ending.", "A free film of polar orthorhombic (Pca2₁) ZrO2 with (001) faces, at its crystal's own lattice, with 2 × (H2O taken up) on each face of the cell. What changes is the thickness.", "A free film of polar orthorhombic (Pca2₁) ZrO2 with (001) faces, 4 layers of cations thick, at its crystal's own lattice, with 2 × (H2O taken up) on each face of the cell. What changes is what cancels the polarisation's bound charge.", "A free film of a compound in the phase polar orthorhombic (Pca2₁) with (001) faces, 4 layers of cations thick, at its crystal's own lattice, with 2 × (H2O taken up) on each face of the cell. What changes is the compound.", "A free film of ZrO2 with faces that come from the fluorite cube's {100}, 4 layers of cations thick, at its crystal's own lattice, with 2 × (H2O taken up) on each face of the cell. What changes is the phase and its face."], "method": "Plane-wave PAW DFT in VASP 6.6.1, with static nuclei and a 600 eV cutoff, on a neutral periodic film of Zr8O20H8 with 14 Å of vacuum and a dipole correction. It was cut from the crystal's r²SCAN+rVV10 structure (indexed on a cell of 5.273, 5.062 and 5.085 Å at 90.0°, 90.0° and 90.0°), with a face of 5.062 × 5.273 Å at 90.0°. Energies are on a 2×2 k-mesh that is shifted off Γ. Levels are on a 2×2 one with Γ, which can miss a band's edge, and so are HSE06's energies, as differences from r²SCAN+rVV10's. One-shot HSE06 is HSE06's energy and levels on r²SCAN+rVV10's orbitals, without self-consistency. There is no vibrational energy, substrate or electrode. The learned potential PET-MAD, with an electrostatic term of ours, relaxed 1086 arrangements of a face on 1 cut of the crystal, with the inside held, and then 85 whole films. It also relaxed 2 starts made from the forms that like films take at another thickness or strain, in a smaller cell or in a like compound. This film comes from such a start. With steps from PET-MAD, r²SCAN+rVV10 relaxed 7 structures, and this is the lowest that keeps the phase. The others ended -0.05, -0.46, -0.51, -0.51, -0.52 and -0.53 eV from it. One that only DFT keeps may have little or no barrier against leaving its phase. No larger cell was searched, and no other phase unless this film or a like one fell into it. Every atom was free, with no symmetry. The other functionals' values are single points on that structure and on its crystal's. By our own marks, a film keeps its phase if at most a twentieth of its middle layers' bonds break, as few are new, and as vectors they lie within 0.35 Å of the crystal's on average. A bond that moves by over 1.2 Å counts as broken.", "known_errors": ["r²SCAN+rVV10's adsorption energies of water, with no vibrations, against 10 heats measured on oxides' powders: 39% off on average (our mark is 25%), and 10 are too large in size; the changes between them are 59% off (mark 50%), and 26 of 33 go the right way. This missed our marks.", "r²SCAN+rVV10's adsorption energies of water and ammonia, with no vibrations, against 6 from thermal desorption off single faces of TiO2 and MgO: 24% off on average (our mark is 25%), and 5 are too large in size; the changes between them are 40% off (mark 50%), and 6 of 6 go the right way. This met our marks.", "r²SCAN+rVV10's surface energies with water, against 7 measured on powders: 62% off on average (our mark is 25%), and 0 are too large in size; the changes between them are 92% off (mark 50%), and 13 of 17 go the right way. This missed our marks.", "The crystals' ionisation energies in HSE06, one-shot or self-consistent, against 9 from photoemission on oxides and GaN: 7% off on average (our mark is 10%), and 3 are too large in size; the changes between them are 71% off (mark 50%), and 24 of 27 go the right way. This missed our marks.", "A search with twice the effort, from another seed, found a lower form, by over 0.02 J/m², in 3 of 34 films with an ending or moved ions that keep their phase. The largest gain was 0.09 J/m², or 8% of their mean surface energy.", "The records give the forms so found, but a film with no such start may have missed as much.", "With hydrogen on the faces, the levels depend on which of several nearly tied arrangements is lowest. In 33 of our first 94 watered films with several forms, those within 0.1 eV of each other differed by over 0.5 eV in the vacuum's step, and by up to 1.9 eV, or 30% of an ionisation energy.", "In PBEsol, Quantum ESPRESSO's energies for each area differ from VASP's by 1.1% on average, in 82 of our bare films.", "On average over the 319 of our bare ZrO2 films that had both, one-shot HSE06 differs from self-consistent HSE06 by 0.2% in the energy for each area, +0.05 eV (+0.6%) in the ionisation energy and +0.12 eV (+2.4%) in the gap."], "doubts": ["Some of these results are doubtful; see the notes after them."], "thickness_at_the_crystal's_density_nm": 1.02, "r²SCAN+rVV10_phase": "Of the 42 bonds that its middle has as cut, it has broken 2, and it has made 0 new. As vectors they lie 0.35 Å from the crystal's. The coordination there is 6.3. So it keeps its phase. It is only metastable, as another film that was found lies 0.53 eV a cell (67 meV per cation) lower in r²SCAN+rVV10, at the same lattice. Of the 42 bonds that that one's middle has as cut, it has broken 4, and it has made 2 new. As vectors they lie 0.56 Å from the crystal's. The coordination there is 6.7. So it has left its phase, as it was cut. Of the compound's crystals that we calculated, each turned and strained to fit, the nearest to its middle is non-polar orthorhombic (Pbcn), with the atoms a root-mean-square 0.24 Å off, and the next is tetragonal (P4₂/nmc), at 0.29 Å. That is no close fit.", "energies": {"about": "The film's energy over that of its crystal and the gases, for the area of its two faces, so it's their mean. The cell takes up 4 H2O, as free molecules at 0 K.", "excess_energy_J_per_m2": {"r²SCAN+rVV10": 0.006, "r²SCAN": -0.036, "PBEsol": -0.057, "LDA": -0.376, "one-shot HSE06": 0.082, "HSE06": 0.077}, "the_compound's_usual_phase": "monoclinic (P2₁/c)", "the_film's_energy_over_that_phase's_crystal_and_the_gases_meV_per_cation": {"r²SCAN+rVV10": 37.2, "r²SCAN": 35.1, "PBEsol": 28.3, "LDA": -116.3, "one-shot HSE06": 96.7, "HSE06": 94.8}, "its_own_crystal's_part_of_that_meV_per_cation": {"r²SCAN+rVV10": 34.8, "r²SCAN": 50.0, "PBEsol": 52.3, "LDA": 40.1, "one-shot HSE06": 62.4, "HSE06": 62.7}, "coverage": "7.49 × (H2O taken up) per nm²", "energy_of_the_change_from_the_bare_film_eV": {"for": "each (H2O taken up)", "r²SCAN+rVV10": -1.431, "r²SCAN": -1.237, "PBEsol": -1.218, "LDA": -1.745, "one-shot HSE06": -1.026, "HSE06": -1.03, "methods_agree_on_the_sign": "yes"}}, "r²SCAN+rVV10_stress": {"about": "The film's stress beyond its crystal's, as the mean of its two faces. It's positive where a face would shrink, and x is along the cell's first axis.", "excess_stress_N_per_m": {"xx": -2.06, "yy": -1.4, "xy": 0.14}}, "r²SCAN+rVV10_polarisation": {"the_crystal's_bound_charge_by_formal_charges": "0.91 e on each face of the cell (55 μC/cm²), positive on the bottom", "cations'_mean_shift_against_the_anions_along_x_y_and_the_normal_A": {"in_the_crystal": [0.0, 0.0, -0.289], "in_the_film's_middle": [-0.024, 0.002, -0.064]}, "about_that_shift": "The film's is the crystal's, plus the mean change in each middle cation's offset from the centre of the 8 anions that are its nearest in the unstrained crystal.", "that_shift_in_the_middle_along_the_crystal's_as_percent_of_it": 22}, "levels_eV": {"the_top's_vacuum_over_the_bottom's": {"r²SCAN+rVV10": 0.45, "r²SCAN": 0.45, "PBEsol": 0.37, "LDA": 0.37, "HSE06": 0.54}, "about_the_edges": "Against the vacuum beside each face. The film's own edges are its last filled and first empty levels, wherever in the film they lie. The crystal's edges are those of the bulk, placed by the mean potential at the middle layers' cations, so they leave out surface states and confinement.", "the_film's_own_edges": {"r²SCAN+rVV10": {"top": {"ionisation_energy": 5.29, "electron_affinity": 1.43}, "bottom": {"ionisation_energy": 4.84, "electron_affinity": 0.98}, "gap": 3.87}, "one-shot HSE06": {"top": {"ionisation_energy": 6.04, "electron_affinity": 1.11}, "bottom": {"ionisation_energy": 5.59, "electron_affinity": 0.66}, "gap": 4.93}, "HSE06": {"top": {"ionisation_energy": 6.0, "electron_affinity": 1.26}, "bottom": {"ionisation_energy": 5.46, "electron_affinity": 0.73}, "gap": 4.73}}, "the_crystal's_edges": {"r²SCAN+rVV10": {"top": {"ionisation_energy": 5.49, "electron_affinity": 1.1}, "bottom": {"ionisation_energy": 5.03, "electron_affinity": 0.65}, "gap": 4.38}, "one-shot HSE06": {"top": {"ionisation_energy": 6.23, "electron_affinity": 0.63}, "bottom": {"ionisation_energy": 5.78, "electron_affinity": 0.17}, "gap": 5.61}, "HSE06": {"top": {"ionisation_energy": 6.22, "electron_affinity": 0.72}, "bottom": {"ionisation_energy": 5.68, "electron_affinity": 0.18}, "gap": 5.51}}}, "r²SCAN+rVV10_structure": {"about": "Coordinations are Hoppe's effective ones, with their weighted bond lengths. An anion's charge is Bader's, with its hydrogens'. A face's anions are those down to 1.2 Å under its outer layer of cations.", "space_group_within_0.05_A": "P1", "its_cut_leaves_two_like_faces": false, "the_crystal": {"coordination": 6.8, "bond_A": 2.148, "bader_charge_e": 2.68, "anions": ["4 O on 3 cations at 2.12 Å, -1.33 e", "4 O on 4 cations at 2.19 Å, -1.35 e"]}, "layers_of_cations_from_the_top": {"coordination": [6.6, 6.3, 6.4, 6.6], "bond_A": [2.145, 2.13, 2.142, 2.142], "bader_charge_e": [2.71, 2.69, 2.68, 2.69]}, "spacings_between_them_A": [2.654, 2.558, 2.599], "their_changes_from_the_crystal's_percent": [4.4, 0.6, 2.2], "each_face's_anions_and_any_foreign_ones_inside": {"top": ["2 O on 3 cations at 2.11 Å, -1.32 e", "4 OH on 2 cations at 2.22 Å, -0.70 e"], "bottom": ["1 O on 4 cations at 2.22 Å, -1.35 e", "4 OH on 2 cations at 2.21 Å, -0.70 e"]}, "cell_A": [[5.062, 0.0, 0.0], [0.0, 5.273, 0.0], [0.0, 0.0, 26.1]], "fractional_positions": {"H": "0.9933 0.8011 0.7315; 0.0063 0.3009 0.7315; 0.3108 0.0240 0.6973; 0.6919 0.5235 0.6969; 0.7859 0.8882 0.3030; 0.2648 0.5190 0.2983; 0.9811 0.1968 0.2805; 0.4896 0.1895 0.2685", "O": "0.0658 0.2328 0.6993; 0.9358 0.7327 0.6993; 0.4359 0.8914 0.6865; 0.5668 0.3906 0.6863; 0.0141 0.8461 0.6054; 0.9913 0.3452 0.6051; 0.4846 0.6789 0.5924; 0.5219 0.1785 0.5916; 0.0387 0.6595 0.5092; 0.9733 0.1633 0.5069; 0.5208 0.7886 0.4961; 0.4894 0.2886 0.4949; 0.0606 0.8531 0.4142; 0.9486 0.3531 0.4103; 0.5380 0.7228 0.3979; 0.4662 0.2191 0.3954; 0.9195 0.7669 0.3150; 0.0648 0.2604 0.3111; 0.4103 0.6375 0.3047; 0.5759 0.1394 0.2996", "Zr": "0.2369 0.5608 0.6500; 0.7655 0.0600 0.6498; 0.7398 0.4753 0.5483; 0.2632 0.9749 0.5481; 0.2566 0.5234 0.4508; 0.7385 0.0274 0.4496; 0.2658 0.9401 0.3514; 0.7212 0.4494 0.3499"}}, "notes_on_the_results": {"doubts": ["By formal charges, the crystal's polarisation and any moved ions leave over 11 μC/cm² on each face. So its energy and stress include those of the field and the changed polarisation throughout it, and aren't its faces' own.", "Any faces with which it leaves its phase are passed over, so its faces needn't be those that it has at other thicknesses.", "No barrier towards the lower film was calculated, so this one may only rest on a shoulder on the way there.", "The bare film leaves this phase, so the energy of the change from it includes that, and is only rough. "]}, "run_times": ["a crystal's r²SCAN+rVV10 relaxation in VASP, with steps from PET-MAD, 10 runs (12 to 24 atoms): 274 to 1,537 s each on 16 vCPUs (AMD EPYC, Intel Xeon).", "a search of the faces with the learned potential PET-MAD, 5 runs (24 to 36 atoms): 201 to 666 s each on 16 vCPUs (AMD EPYC, Intel Xeon).", "a film's r²SCAN+rVV10 relaxation in VASP, with steps from PET-MAD, 15 runs (24 to 36 atoms): 262 to 2,157 s each on 16 vCPUs (AMD EPYC, Intel Xeon).", "relaxations with the learned potential PET-MAD, 3 runs (24 to 36 atoms): 35 to 59 s each on 8 vCPUs (AMD EPYC, Intel Xeon).", "a film's single points in VASP, in r²SCAN+rVV10, r²SCAN, PBEsol and the LDA, with Bader's charges by critic2, 2 runs (24 to 36 atoms): 291 to 338 s each on 16 vCPUs (AMD EPYC).", "a film's one-shot HSE06 single point in VASP, after one in r²SCAN+rVV10, 2 runs (24 to 36 atoms): 175 to 271 s each on 16 vCPUs (AMD EPYC, Intel Xeon).", "a film's HSE06 single point in VASP, after one in r²SCAN+rVV10, 2 runs (24 to 36 atoms): 1,262 to 1,870 s each on 16 vCPUs (AMD EPYC, Intel Xeon).", "a crystal's single points in VASP, in r²SCAN+rVV10, r²SCAN, PBEsol and the LDA, with Bader's charges by critic2 (12 atoms): 222 s on 8 vCPUs (AMD EPYC).", "a crystal's one-shot HSE06 single point in VASP, after one in r²SCAN+rVV10, 3 runs (12 atoms): 152 to 197 s each on 8 vCPUs (AMD EPYC).", "a crystal's HSE06 single point in VASP, after one in r²SCAN+rVV10 (12 atoms): 718 s on 16 vCPUs (AMD EPYC).", "a crystal's single points in VASP, in r²SCAN+rVV10, r²SCAN, PBEsol and the LDA, with Bader's charges by critic2, 2 runs (12 atoms): 179 to 240 s each on 16 vCPUs (AMD EPYC).", "a crystal's HSE06 single point in VASP, after one in r²SCAN+rVV10, 2 runs (12 atoms): 1,148 to 1,197 s each on 32 vCPUs (AMD EPYC).", "a crystal's r²SCAN+rVV10 relaxation in VASP, with steps from PET-MAD, 2 runs (12 atoms): 330 to 446 s each on 8 vCPUs (Intel Xeon).", "a molecule's r²SCAN+rVV10 relaxation in VASP, and its single points in the other functionals (3 atoms): 457 s on 16 vCPUs (AMD EPYC)."]}